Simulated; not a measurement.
{"formula": "ScIn2S4", "space_group": "Imma", "property": "lattice thermal conductivity", "of": {"temperature_K": 300}, "method": {"name": "the phonons' Boltzmann equation with three-phonon, four-phonon and isotope scattering but none by electrons, and wave-like tunnelling between branches, on forces from r²SCAN", "program": "The DFT code, phono3py 4.13 and FourPhonon 1.3, with our own scripts for the force constants", "known_error": "In our test on six metals, against the lattice's part in published calculations that have the electrons' scattering, three came within 15% and three were about 2 to 4 times too high, and four carbides and nitrides that we checked for their high values were 4 to 9 times too high."}, "notes": ["The crystal is taken as perfectly ordered, and any mixing of its elements on one kind of site, as in a solid solution, would usually lower the conductivity, and greatly if their masses differ widely.", "The conductivity is a mean over directions, for the perfect lattice as it is at 0 K, whether or not that survives to this temperature.", "The force constants were fitted to the forces in 100 randomly displaced supercells, without the long-range forces of Born charges, which need a gap.", "In r²SCAN the crystal has no gap, or one of under 0.1 eV. Heat that electrons carry, which is most of a good metal's, is left out, and so is their scattering of phonons. In our test, InAs, InSb and black phosphorus, whose calculated gaps are under 0.1 eV, came within 13% of their measured conductivities. Cu, TiC and θ-TaN came within 15% of the lattice's part in published calculations that have that scattering, but W was 4 times as high. Al was about 2 to 3.5 times as high as published even without it. TiN, HfN, TaC and NbC, which were checked for their high values, were 4 to 9 times as high as published lattice parts.", "The strongest bonds set the cubic forces' share, which says little of a loosely held atom.", "The carriers' medians are weighted by the heat that each mode carries, and that of the free path needn't be the product of the other two. These medians follow whichever modes still carry the heat, so more scattering can raise them.", "Branches are counted from the lowest at each wavevector.", "The phonons' mesh has 490 wavevectors, and a listed mode's share of the heat is that of all its equivalent wavevectors together. The modes nearest Γ also stand for the longer waves that the mesh misses, so their shares, and those of the lowest frequencies, depend on the mesh.", "Tunnelling between branches is in the conductivity, and is left out of the shares of the heat and of the medians.", "The grains' walls are taken to scatter every phonon. The values by axis within one grain have the bulk crystal's tunnelling.", "An element's sites are numbered in the order in which the structure lists them.", "The heat capacity and the diffusivity too are the vibrations' alone.", "The supercells' electrons are smeared by 0.2 eV, which weakens any anomaly that comes from the Fermi surface.", "Wavevectors q are in the reciprocal axes of the conventional cell."], "caution": "Some of these results are doubtful; see the notes after them.", "values": {"conductivity_W_per_m_K": 1.6, "conductivity_by_axis_W_per_m_K": {"a": 1.8, "b": 1.4, "c": 1.5}, "isotopically_pure_conductivity_W_per_m_K": 1.6, "conductivity_in_100_nm_grains_W_per_m_K": 1.3, "conductivity_by_axis_within_one_100_nm_grain_W_per_m_K": {"a": 1.4, "b": 1.1, "c": 1.2}, "frequency_below_which_heat_is_carried_in_100_nm_grains_cm-1": {"50%": 45, "90%": 174}, "percent_of_heat_by_the_lowest_three_branches_in_100_nm_grains": 58, "lattice_thermal_diffusivity_mm2_per_s": 0.95, "isochoric_heat_capacity_MJ_per_m3_K": 1.65, "heat_carriers": {"median_free_path_nm": 19, "median_speed_km_per_s": 1.9, "median_lifetime_ps": 7.6, "percent_of_heat_capacity_that_carries_half_the_heat": 0.84}, "frequency_below_which_heat_is_carried_cm-1": {"50%": 36, "90%": 155}, "percent_of_heat_by_frequency_cm-1": {"0 to 20": 26, "20 to 40": 29, "40 to 60": 15, "60 to 80": 6, "80 to 100": 5, "100 to 120": 4, "120 to 140": 2, "140 to 160": 2, "160 to 180": 3, "180 to 200": 2, "over 200": 5}, "percent_of_heat_by_branch": {"1": 20, "2": 35, "3": 13, "4": 2, "5": 1, "6": 2, "7 to 42": 27}, "modes_that_carry_the_most_heat": [{"branch": 2, "at": "q = (0, 0, 1/5)", "equivalent_wavevectors": 2, "frequency_cm-1": 15, "speed_km_per_s": 2.5, "lifetime_ps": 70, "percent_of_heat": 3.2}, {"branch": 2, "at": "q = (1/7, 0, 0)", "equivalent_wavevectors": 2, "frequency_cm-1": 16, "speed_km_per_s": 2.5, "lifetime_ps": 66, "percent_of_heat": 3.1}, {"branch": 2, "at": "q = (0, 1/7, 0)", "equivalent_wavevectors": 2, "frequency_cm-1": 12, "speed_km_per_s": 2.0, "lifetime_ps": 110, "percent_of_heat": 3.0}, {"branch": 2, "at": "q = (0, 1/7, 1/5)", "equivalent_wavevectors": 4, "frequency_cm-1": 19, "speed_km_per_s": 2.2, "lifetime_ps": 48, "percent_of_heat": 2.9}, {"branch": 2, "at": "q = (1/7, 0, 1/5)", "equivalent_wavevectors": 4, "frequency_cm-1": 19, "speed_km_per_s": 2.0, "lifetime_ps": 51, "percent_of_heat": 2.7}, {"branch": 2, "at": "q = (1/7, 1/7, 0)", "equivalent_wavevectors": 4, "frequency_cm-1": 20, "speed_km_per_s": 2.2, "lifetime_ps": 40, "percent_of_heat": 2.6}, {"branch": 3, "at": "q = (1/7, 0, 0)", "equivalent_wavevectors": 2, "frequency_cm-1": 27, "speed_km_per_s": 4.3, "lifetime_ps": 17, "percent_of_heat": 2.4}, {"branch": 1, "at": "q = (1/7, 0, 0)", "equivalent_wavevectors": 2, "frequency_cm-1": 12, "speed_km_per_s": 1.9, "lifetime_ps": 82, "percent_of_heat": 2.4}], "heat_capacity_weighted_anharmonic_linewidth_percent_of_frequency": 4.3, "cubic_forces_at_classical_thermal_displacements_percent_of_harmonic": 24, "four_phonon_percent_of_heat_carrying_phonons_scattering": 4, "tunnelling_percent_of_conductivity": 20}, "structure": {"cell": {"a": 7.654, "b": 7.735, "c": 11.039}, "sites": [["Sc", "4c", 0.25, 0.25, 0.25], ["In", "4a", 0, 0, 0], ["In", "4e", 0, 0.25, 0.625], ["S", "8h", 0, 0.0209, 0.2423], ["S", "8i", 0.2356, 0.25, 0.0147]], "relaxed_in": "r²SCAN", "starting_structure": "a calculated one from the Alexandria database"}, "ground_state": {"method": "r²SCAN", "program": "dft", "energy_above_hull_meV_per_atom": 83, "magnetic_order": "none"}, "notes_on_the_results": {"notes": ["The conductivity would be 4% higher without four-phonon scattering, and unchanged in the relaxation-time approximation.", "Our own correction for the longest sound waves, which phono3py's mesh samples poorly, gives 12% of the conductivity.", "Tunnelling isn't calculated again for the mean values without four-phonon scattering, with one isotope of each element and in grains, but is held at 0.31 W/(m K).", "By the fitted force constants, the lowest optical mode at Γ is 57 cm⁻¹, moving the atoms mostly along c, with 79% of its kinetic energy on In (69% on In1) and 16% on S (15% on S1); and the lowest mode of the waves that double the cell, at q = (1/2, 0, 1/2), is 38 cm⁻¹, moving the atoms mostly along b, with 73% of its kinetic energy on In (56% on In1 and 18% on In2) and 24% on S (17% on S2). Under 40 cm⁻¹ the fit can be off by tens of cm⁻¹, and can hide a weak instability.", "At 300 K its phonons are strongly damped. Heat then also shifts their frequencies, which is left out, and can change the value by a third or more.", "A separate calculation of its harmonic spectrum, by frozen waves, found no imaginary mode at its own wavevectors."]}, "run_times": {"this_property": ["Drawing of randomly displaced supercells: 2 s on 4 vCPUs (Intel Xeon).", "r²SCAN single point, 104 runs: from 17 s (42 atoms, 24 k-points) to 76 s (70 atoms, 30 k-points) on 16 vCPUs (AMD EPYC), summing to 66 min.", "phono3py and FourPhonon, phonon Boltzmann transport with three-phonon scattering and randomly sampled four-phonon processes, after a fit of force constants to given forces (14 atoms, 490 three-phonon q-points): 3.5 min on 16 vCPUs (Intel Xeon).", "Together these used 18 vCPU-hours."]}}